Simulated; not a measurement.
{"formula": "Sc2Zr8O19", "space_group": "P-4m2", "property": "Pockels effect", "method": {"name": "r²SCAN perturbation theory for χ⁽²⁾, the Raman tensors, the Born charges and the vibrations at Γ, in a clamped cell at 0 K and at low optical frequency", "program": "The DFT code, with our own scripts for combining those by Veithen, Gonze and Ghosez's formula", "known_error": "In our tests on ten bulk crystals with gaps over 1.5 eV in r²SCAN, a main entry was typically 16% from the measured one and 0.6 to 1.3 times it, but three or four times off against films of AlN and GaN, and other entries were rougher."}, "notes": ["r is in Voigt's notation, with x, y and z along a, b and c. Symmetry gives the entries that aren't listed, and all change sign in the inverted crystal.", "Each largest value is over all polarisations of the light and directions of the field. The field's sense, which isn't given, is the one that makes r positive, and its parts' signs follow that.", "A field E changes the refractive index n by −n³rE/2.", "The remaining notes are on the crystal's structure and ground state.", "The gap in r²SCAN is typically 20 to 30% too narrow, by our tests."], "values": {"largest_r_pm_per_V": 0.72, "largest_n3r_pm_per_V": 7.92, "largest_n3r_over_the_permittivity_along_the_field_pm_per_V": 0.16, "of_the_largest_r": {"light_polarised": "at θ = 45° from z and φ = 0° from x", "field": "at θ = 83° from z and φ = 0° from x", "electrons_part_pm_per_V": 0.14, "ions_part_pm_per_V": 0.58, "clamped_permittivity_along_the_field": 57.9, "vibrations_that_give_most": [{"frequency_cm-1": 123, "part_pm_per_V": 0.47, "kinetic_energy": "51% on O and 45% on Sc"}]}, "of_the_largest_n3r_over_the_permittivity": {"light_polarised": "at θ = 52° from z and φ = 0° from x", "field": "at θ = 36° from z and φ = 0° from x", "refractive_index": 2.232, "r_pm_per_V": 0.49, "electrons_part_pm_per_V": 0.14, "ions_part_pm_per_V": 0.35, "clamped_permittivity_along_the_field": 34.1, "vibrations_that_give_most": [{"frequency_cm-1": 311, "part_pm_per_V": 0.31, "kinetic_energy": "82% on Zr and 18% on O"}, {"frequency_cm-1": 123, "part_pm_per_V": 0.27, "kinetic_energy": "51% on O and 45% on Sc"}]}, "r_pm_per_V": {"r51": -0.72, "r13": -0.17}, "electrons_parts_pm_per_V": {"r51": -0.13, "r13": -0.12}, "ions_parts_pm_per_V": {"r51": -0.58, "r13": -0.04}, "refractive_indices_for_light_polarised": {"across c": 2.27, "along c": 2.175}}, "structure": {"cell": {"a": 3.597, "c": 25.477}, "sites": [["Sc", "2g", 0, 0.5, 0.4479], ["Zr", "2g", 0, 0.5, 0.05], ["Zr", "2g", 0, 0.5, 0.2519], ["Zr", "2g", 0, 0.5, 0.6458], ["Zr", "2g", 0, 0.5, 0.8495], ["O", "1a", 0, 0, 0], ["O", "1b", 0.5, 0.5, 0], ["O", "1c", 0.5, 0.5, 0.5], ["O", "2e", 0, 0, 0.1048], ["O", "2e", 0, 0, 0.2091], ["O", "2e", 0, 0, 0.313], ["O", "2e", 0, 0, 0.4172], ["O", "2f", 0.5, 0.5, 0.0962], ["O", "2f", 0.5, 0.5, 0.1939], ["O", "2f", 0.5, 0.5, 0.2934], ["O", "2f", 0.5, 0.5, 0.3942]], "relaxed_in": "r²SCAN", "starting_structure": "a calculated one from the Alexandria database"}, "ground_state": {"method": "r²SCAN", "program": "dft", "energy_above_hull_meV_per_atom": 77, "magnetic_order": "none"}, "notes_on_the_results": {"notes": ["The electrons' response keeps r²SCAN's own gap, which is about 3.4 eV on its k-mesh, though a mesh can miss the band edges. The cell is clamped, as above its acoustic resonances, so the part that a piezoelectric strain adds is left out.", "An assumed error of 0.06 eV/Å² in the force constants could change the largest r by about 0.10 pm/V.", "The product n³r is largest for about the same light and field as r.", "An assumed error of 0.06 eV/Å² in the force constants could change the r in the largest n³r over the permittivity by about 0.07 pm/V."]}, "run_times": {"this_property": ["r²SCAN DFPT Raman tensors and χ⁽²⁾ with their ground state (29 atoms, 25 k-points, 36-point k-mesh for the density and further k-points of its own for the field's response): 72 s on 16 vCPUs (AMD EPYC).", "r²SCAN DFPT Γ-point phonons, permittivity and Born charges with their ground state (29 atoms, 49 k-points, further k-points of its own for the field's response): 5.7 min on 4 vCPUs (AMD EPYC).", "r²SCAN DFPT Γ-point phonons with their ground state (29 atoms, 98 k-points): 2.2 min on 16 vCPUs (AMD EPYC).", "Together these used 77 vCPU-minutes."]}}